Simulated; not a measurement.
{"formula": "CuPdSe", "space_group": "C2/m", "property": "optical response and colour of a metal", "method": {"name": "r²SCAN", "program": "dft", "known_error": "In our tests on 21 metals, its reflectance near 633 nm missed the measured one by 4 percentage points in the median, but by 19 to 28 in copper, TiN and AuAl₂, and in an earlier test by 38 in VN."}, "notes": ["The spectrum is that of independent particles, without local fields or spin–orbit coupling. The free electrons' damping isn't calculated, but taken as 0.1 eV. The transitions between bands are smeared by 0.1 eV, and their lifetimes, which would smooth peaks and dips, are left out.", "A reflectance is a flat surface's at normal incidence, and the colour is that of its mirror reflection in daylight. They and ε are means over polarisations. The film is free-standing and has that mean ε, and the sunlight is AM1.5G. The sphere is far smaller than the wavelength, and a value for a range is a mean over photon energy.", "r²SCAN puts the filled d bands of Cu too high, so any transitions from them begin too low, in a true metal by some tenths of an eV.", "The lowest plasmon is taken as the first energy at which ε₁ rises through zero with an ε₂ under 2, or under 5 if that zero is sharp. The strongest peak of energy loss can lie far higher. Over 8 eV ε₁ often grazes zero, so the plasmon can be many eV wide, and another zero could have counted. Its energy hasn't been tested against measurement."], "values": {"unscreened_plasma_energy_of_free_electrons_eV": 3.92, "least_unscreened_plasma_energy_over_polarisations_eV": 3.47, "polarisation_of_plasmon_and_onset": "in the direction in which the crystal conducts best", "lowest_plasmon_eV": 17.14, "interband_onset_eV": null, "reflectance_percent": {"450 nm": 39, "550 nm": 47, "633 nm": 47, "650 nm": 48}, "permittivity_at_633_nm": {"ε1": 0.31, "ε2": 13}, "interband_ε2": {"0.5 eV": 75, "0.75 eV": 44, "1 eV": 21, "1.25 eV": 13, "1.5 eV": 15, "2 eV": 13, "3 eV": 9.0, "5 eV": 5.9}, "colour_CIELAB": {"L*": 74, "a*": -1, "b*": 7, "C*": 7}, "sunlight_absorbed_by_an_opaque_piece_percent": 45, "daylight_through_a_10_nm_film_percent": 34, "width_of_hyperbolic_range_eV": 0.0, "absorption_of_a_small_sphere_in_water_um2_per_um3": {"400 to 700 nm": 21, "700 to 1350 nm": 8.2}, "mean_interband_ε2_from_800_to_2500_nm": 30}, "structure": {"cell": {"a": 8.673, "b": 3.723, "c": 6.251, "beta": 104.11}, "sites": [["Cu", "4i", 0.1251, 0, 0.424], ["Pd", "4i", 0.3996, 0, 0.2705], ["Se", "4i", 0.324, 0, 0.8084]], "relaxed_in": "r²SCAN", "starting_structure": "a calculated one from the Alexandria database"}, "ground_state": {"method": "r²SCAN", "program": "dft", "energy_above_hull_meV_per_atom": 108, "magnetic_order": "none"}, "notes_on_the_results": {"notes": ["The free electrons' plasma energy is 3.92 eV (4.6 at 3° from c, 3.6 nearly perpendicular to the bc plane and 3.5 along b). The plasmon is given for light polarised in the direction in which the crystal conducts best. That polarisation's ε₁ first rises through zero at 2.54 eV, but with an ε₂ of 7.4 that is too damped to count as a plasmon. The lowest zero that is sharp, or has little loss, is the plasmon at 17.14 eV.", "For light polarised in the direction in which the crystal conducts best, the ε₂ of the transitions between bands is already over 1 at 0.3 eV, the lowest energy that is looked at, so no onset is given. A clear window, in which it stays under 1 just above the plasmon, is looked for only where the plasmon lies under 5 eV.", "At 633 nm, by axis, ε is −2.5 + 9.0i nearly perpendicular to the ab plane, 1.7 + 18i at 5° from a and 1.7 + 13i along b. Depending on the polarisation, the reflectance runs from 44 to 50%, a contrast of 6 points.", "The absorption of a small sphere of it in water has no strong, clear peak between 0.5 and 5 eV, but rises to 53 μm² per μm³ by 5 eV. The sphere's plasmon needs ε₁ near −3.5 and a small ε₂.", "From 2.30 eV to 3.48 eV, ε₁ is negative for one polarisation and positive for another, and that is the widest of several such stretches. But to count as hyperbolic it has to be larger in size than ε₂ in both, and no such range is 0.05 eV wide. Within that stretch it comes nearest at 3.00 eV, where ε is −3.5 + 10i at 25° from a and 2.9 + 8.0i at 11° from c."]}, "run_times": {"this_property": ["r²SCAN single point with independent-particle optics (6 atoms, 576 k-points, 288-point k-mesh for the optics, 94 bands, k·p interpolation between the k-points): 2.4 min on 4 vCPUs (Intel Xeon)."]}}